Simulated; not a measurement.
{"formula": "LiCuTe", "space_group": "P4/nmm", "property": "refractive index and optical absorption", "method": {"name": "r²SCAN by independent particles, moved to HSE06's gap, without excitons, local fields, phonons or spin–orbit coupling", "program": "dft", "known_error": "In our tests on 54 crystals with direct gaps over 1.2 eV, it missed the refractive index measured below the gap by 3% on average, while Abbe numbers were about a quarter too high, and absorption near the edge was often only half the measured."}, "notes": ["If p, d or f levels of Te form a band edge, spin–orbit coupling mixes them, which can shrink the spread between polarisations.", "The onsets share the error of HSE06's gap. In our tests on 80 compounds of Cu or Ag, HSE06 missed the measured gap by 0.35 eV on average, and was usually too narrow.", "The remaining notes are on the crystal's structure and ground state.", "r²SCAN puts Cu's and Ag's filled d levels too high, so such a compound's gap is typically 0.6 to 1.1 eV too narrow, and can close.", "With spin–orbit coupling a gap in r²SCAN is usually too narrow, so it needn't be nearer the real one than the gap without."], "caution": "Some of these results are doubtful; see the notes after them.", "values": {"refractive_index_at_long_wavelengths": 2.91, "electronic_permittivity": 8.45, "refractive_index_at_589_nm": 3.29, "refractive_index_at_589_nm_by_polarisation": {"across c": 3.31, "along c": 3.27}, "birefringence_at_long_wavelengths": 0.012, "birefringence_at_589_nm": 0.044, "abbe_number": null, "onset_of_direct_absorption_at_1_per_μm_eV": 2.36, "onset_above_band_gap_eV": 0.31, "onset_of_direct_absorption_at_10_per_μm_eV": 2.68, "direct_absorption_at_589_nm_per_μm": 0, "efficiency_of_an_ideal_solar_cell_0.5_μm_thick_by_direct_absorption_percent": 13.3}, "structure": {"origin_choice": 2, "cell": {"a": 4.18, "c": 6.571}, "sites": [["Li", "2c", 0.25, 0.25, 0.3069], ["Cu", "2a", 0.75, 0.25, 0], ["Te", "2c", 0.25, 0.25, 0.7474]], "relaxed_in": "r²SCAN", "starting_structure": "a guess, made by putting other elements into another crystal's structure, and relaxing or resizing it with learned potentials"}, "ground_state": {"method": "r²SCAN", "program": "dft", "energy_above_hull_meV_per_atom": 39, "magnetic_order": "none"}, "notes_on_the_results": {"notes": ["Every transition is moved up by 0.43 eV, which makes the least direct gap 2.25 eV, as in HSE06. The band gap in HSE06 is 2.05 eV, and without phonons nothing is absorbed between the two.", "The transition across r²SCAN's least direct gap, at Γ, is allowed: its Kane energy 2|p|²/m is 4.49 eV, as a mean over polarisations (6.7 across c and 0.00 along c). That is summed over the 2 transitions within about 0.03 eV of the lowest.", "Some polarisation reaches 1 per μm at 2.31 eV, and at 2.61 eV all of them do, a spread of 0.30 eV. By axis, it is first reached at 2.31 eV across c and 2.61 eV along c.", "Up to 9 eV, the mean ε₂, smoothed by 0.1 eV, has peaks of 9.6 at 3.4 eV, 15 at 4.7 eV and 12 at 6.4 eV.", "The mean index rises by 0.5553 from 656 to 486 nm, for an Abbe number of 4.1, which doesn't count, since the crystal absorbs at or near those wavelengths.", "Sunlight (AM1.5G) offers 13.5 mA/cm² above the band gap of 2.05 eV, of which a film 500 nm thick on a mirror, with no reflection at its front, absorbs 8.3 by direct transitions. With only the radiative loss of a perfect absorber with that gap, a film's efficiency would be 13.3%.", "Spin–orbit coupling, which is left out, narrows the least direct gap by 0.23 eV, and may move the onsets by as much. The absorption at 589 nm could then be much stronger.", "The remaining notes are on the crystal's structure and ground state.", "Another structure of this formula, one from OQMD in space group F-43m, lies 23 meV per atom below the crystal."]}, "run_times": {"this_property": ["HSE06 single point with band energies (6 atoms, 72 k-points, bands at 5 k-points): 18 s on 16 vCPUs (Intel Xeon).", "r²SCAN single point with independent-particle optics (6 atoms, 150 k-points, 75-point k-mesh for the optics, 62 bands, k·p interpolation between the k-points): 50 s on 4 vCPUs (Intel Xeon).", "r²SCAN single point with independent-particle optics (6 atoms, 150 k-points, 1 k-point for the optics, 11 empty bands): 14 s on 4 vCPUs (Intel Xeon).", "Together these used 9.1 vCPU-minutes."]}}